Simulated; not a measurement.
{"formula": "LaAg3Cl6", "space_group": "R-3", "property": "orbital make-up of the electronic states", "method": {"name": "r²SCAN+rVV10, with Löwdin's projections of the states", "program": "our DFT code", "known_error": "In our tests on 61 crystals, our DFT code and VASP agreed within 0.05 eV on a centre and 1 point on a share nine times in ten, but another choice of orbitals often changes a share by 10 to 60% of itself, and typically moves a centre by 0.1 eV, or by 0.3 for an early metal's d and 0.7 for a metal's p."}, "notes": ["Our DFT code projects the states on free atoms' orbitals, made orthogonal by Löwdin's method, and our own script averages over energy, so counts and shares are approximate.", "A shell's centre is the mean energy of the middle 80% of its filled states, over all its element's atoms, and its marks are the means around their 10% and 90% points. Its count includes its share of the bonds, so a formally empty shell has one too.", "Energies are from the valence-band top, and states are counted down to −12 eV, or −17 for La 5d and Cl 3p. A shell may have gaps between its marks, so its centre is a mean and needn't be a level. Weight in a distant band can pull a mark far out, and the centre too.", "The shares of the highest filled and the lowest empty state are means over any states that are degenerate with them. Those within 0.3 eV can differ, since a flatter band nearby can outweigh that state.", "The rest of the states lies in shells that aren't named, such as most elements' outer s, or in no orbital, as between the atoms. At the lowest empty state it is so large that the named shells are a poor description. Most metals' empty p shells aren't projected on, so their neighbours' counts and shares take in part of that weight.", "The d shell of La is wide enough to take in part of the neighbours' states, so its weight in the filled states can be too high.", "The f shell of La is empty in the free atom, so its count is mixed in from other states, and its weight in the filled states depends much on the projection.", "r²SCAN puts the empty f levels of La too low, so their share of the lowest empty states can be too high.", "The remaining notes are on the crystal's structure and ground state.", "r²SCAN+rVV10 puts Cu's and Ag's filled d levels too high, so such a compound's gap is typically 1 to 2 eV too narrow, and can close."], "values": {"filled_shells": {"Ag 4d": {"electrons_per_atom": 9.9, "centre_eV": -1.55, "lower_mark_eV": -3.3, "upper_mark_eV": -0.2}, "La 5d": {"electrons_per_atom": 1.6, "centre_eV": null, "lower_mark_eV": null, "upper_mark_eV": -0.7}, "La 4f": {"electrons_per_atom": 0.2, "centre_eV": -1.79, "lower_mark_eV": -3.3, "upper_mark_eV": -0.1}, "Cl 3p": {"electrons_per_atom": 5.5, "centre_eV": -2.61, "lower_mark_eV": -3.8, "upper_mark_eV": -0.5}}, "shares_within_0.3_eV_of_the_valence_band_top_percent": {"Ag 4d": 54, "Cl 3p": 43, "La 5d": 1, "La 4f": 1, "the rest": 2}, "shares_within_0.3_eV_of_the_conduction_band_bottom_percent": {"La 4f": 88, "La 5d": 1, "Cl 3p": 1, "the rest": 9}, "shares_of_the_highest_filled_state_percent": {"Ag 4d": 52, "Cl 3p": 46, "La 4f": 1, "the rest": 1}, "shares_of_the_lowest_empty_state_percent": {"Cl 3p": 5, "La 5d": 1, "the rest": 95}}, "structure": {"cell": {"a": 6.768, "c": 19.72}, "sites": [["Ag", "3a", 0, 0, 0], ["Ag", "6c", 0, 0, 0.3182], ["La", "3b", 0, 0, 0.5], ["Cl", "18f", 0.0039, 0.3478, 0.2543]], "relaxed_in": "r²SCAN+rVV10", "starting_structure": "a calculated one from the Alexandria database"}, "ground_state": {"method": "r²SCAN+rVV10", "program": "our DFT code", "energy_above_hull_meV_per_atom": 80, "magnetic_order": "none"}, "notes_on_the_results": {"notes": ["Part of La 5d lies far down, among the s bands, which pull its lower mark down to −14.7 eV, and can pull its centre too, which comes out at −4.49 eV, so neither is given as a value.", "The remaining notes are on the crystal's structure and ground state.", "The crystal's relaxation began in space group P-1 with 10 atoms in the primitive cell, and ended within 0.03 Å of the higher symmetry of space group R-3."]}, "run_times": {"this_property": ["Our DFT code, r²SCAN+rVV10 single point with density of states (10 atoms, 100 k-points, 990-point k-mesh for the density of states): 63 s on 16 vCPUs (Intel Xeon)."]}}